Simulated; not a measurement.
{"formula": "Cr3MnAs4", "space_group": "P2/m", "property": "Bader charges", "method": {"name": "r²SCAN, with Bader's analysis of the density", "program": "our DFT code", "known_error": "In our tests on over 100 crystals, our DFT code's and VASP's mean charges of an element differed by 0.01 e in the median, and by about 0.3 e at most, in perchlorates, where our DFT code's match a calculation with all the electrons."}, "notes": ["A Bader charge is not an oxidation state: in a salt it's usually smaller, and in an alloy it also counts how the atoms share the space.", "Our own script averages the atoms' charges, and gives any maximum of the density on a bond between two like atoms of a non-metal or metalloid to those atoms.", "Electrons between the atoms, as in an electride, count as an atom's unless the density has a maximum there.", "The remaining notes are on the crystal's structure and ground state.", "r²SCAN puts the magnetic metals Cr, Fe and Co too low in energy beside many of their compounds, so one that has been made can seem unstable, most of all where that element is among its competing phases.", "r²SCAN can give a metal moments that are too large, or that the real one lacks, and can choose the wrong order.", "r²SCAN's large moments on Cr made several metals' volumes over 5% too large in our tests."], "values": {"mean_charges_e": {"Cr": 1.0, "Mn": 0.95, "As": -0.99}, "mean_basin_volumes_Å3": {"Cr": 11.3, "Mn": 11.5, "As": 23.0}}, "structure": {"cell": {"a": 5.948, "b": 3.652, "c": 6.329, "beta": 90.09}, "sites": [["Cr", "1a", 0, 0, 0], ["Cr", "1d", 0.5, 0, 0], ["Cr", "1f", 0, 0.5, 0.5], ["Mn", "1h", 0.5, 0.5, 0.5], ["As", "2m", 0.249, 0, 0.3322], ["As", "2n", 0.2483, 0.5, 0.8346]], "relaxed_in": "r²SCAN", "starting_structure": "a calculated one from the Open Quantum Materials Database"}, "ground_state": {"method": "r²SCAN", "program": "our DFT code", "energy_above_hull_meV_per_atom": 2, "magnetic_order": "ferromagnetic"}, "notes_on_the_results": {"notes": ["The remaining notes are on the crystal's structure and ground state.", "The crystal's relaxation began in space group Pm with 8 atoms in the primitive cell, and ended within 0.03 Å of the higher symmetry of space group P2/m."]}, "run_times": {"this_property": ["Our DFT code, r²SCAN single point with Bader charges (8 atoms, 660 k-points, spin-polarised): 93 s on 16 vCPUs (AMD EPYC)."]}}